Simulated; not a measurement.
{"formula": "ZnSnP2", "space_group": "P-4m2", "property": "Seebeck coefficient against doping and temperature", "of": {"carriers": "holes"}, "method": {"name": "Boltzmann equation at a constant relaxation time, on r²SCAN's bands with spin–orbit coupling", "program": "The DFT code and BoltzTraP2 26.3.1", "known_error": "In our tests on 18 doped crystals with gaps under 1 eV in r²SCAN, it missed 76 measured coefficients by 24 μV/K in the median, and nine in ten by under 100."}, "notes": ["BoltzTraP2 interpolated the bands from 317 k-points that symmetry leaves distinct, and misses further points near the edges by about 1 meV.", "Each mass is that of one parabolic band with as many holes and the same conductivity or Seebeck coefficient. Those are of the holes alone, and count the undoped crystal's own among them.", "The values without an axis are for grains of all orientations side by side.", "While one sign of carrier conducts, the coefficient depends on how the relaxation time changes with energy, and not on its length. The second set of values has scattering in proportion to the density of states, which in doped crystals missed measurements by more, nearly always falling short, and sometimes had the wrong sign.", "Doping only moves the Fermi level in the static crystal's bands, which is crude at 10²¹ per cm³. Phonon drag and polarons are left out, and whether the crystal can be so doped or so heated isn't calculated."], "caution": "Some of these results are doubtful; see the notes after them.", "structure": {"cell": {"a": 4.004, "c": 5.634}, "sites": [["Zn", "1a", 0, 0, 0], ["Sn", "1c", 0.5, 0.5, 0.5], ["P", "2g", 0, 0.5, 0.2269]], "relaxed_in": "r²SCAN", "starting_structure": "a calculated one from the Alexandria database"}, "values": {"net_doping_per_cm3": [1e+18, 1e+19, 1e+20, 1e+21], "seebeck_coefficient_microvolt_per_K": {"300 K": [490, 299, 142, 43], "600 K": [611, 415, 229, 83], "900 K": [488, 474, 284, 118]}, "seebeck_coefficient_with_scattering_by_density_of_states_microvolt_per_K": {"300 K": [374, 197, 79, 25], "600 K": [515, 322, 156, 50], "900 K": [24, 384, 212, 74]}, "seebeck_coefficient_by_axis_microvolt_per_K": {"a": {"300 K": [487, 296, 138, 43], "600 K": [607, 411, 226, 84], "900 K": [474, 472, 282, 118]}, "c": {"300 K": [497, 307, 151, 42], "600 K": [619, 422, 234, 82], "900 K": [518, 478, 286, 115]}}, "conductivity_over_relaxation_time_1e18_per_ohm_m_s": {"300 K": [0.062, 0.62, 5.9, 57], "600 K": [0.059, 0.59, 5.9, 56], "900 K": [0.071, 0.58, 5.8, 55]}, "conductivity_over_relaxation_time_by_axis_1e18_per_ohm_m_s": {"a": {"300 K": [0.065, 0.65, 6.1, 57], "600 K": [0.06, 0.6, 5.9, 56], "900 K": [0.072, 0.58, 5.8, 55]}, "c": {"300 K": [0.056, 0.56, 5.6, 58], "600 K": [0.057, 0.57, 5.8, 57], "900 K": [0.069, 0.58, 5.8, 56]}}, "undoped_seebeck_coefficient_microvolt_per_K": {"600 K": -298, "900 K": -186}, "undoped_seebeck_coefficient_with_scattering_by_density_of_states_microvolt_per_K": {"600 K": -662, "900 K": -455}, "undoped_seebeck_coefficient_by_axis_microvolt_per_K": {"a": {"600 K": -320, "900 K": -211}, "c": {"600 K": -244, "900 K": -126}}, "undoped_conductivity_over_relaxation_time_1e18_per_ohm_m_s": {"600 K": 0.0017, "900 K": 0.051}, "undoped_conductivity_over_relaxation_time_by_axis_1e18_per_ohm_m_s": {"a": {"600 K": 0.0018, "900 K": 0.054}, "c": {"600 K": 0.0015, "900 K": 0.045}}, "undoped_carriers_of_each_sign_per_cm3": {"600 K": 8300000000000000.0, "900 K": 2.8e+17}, "fermi_level_below_the_valence_band_top_eV": {"300 K": [-0.07, 0.0, 0.08, 0.3], "600 K": [-0.21, -0.09, 0.05, 0.29], "900 K": [-0.37, -0.2, -0.01, 0.27]}, "conductivity_mass_in_electron_masses": {"300 K": [0.45, 0.46, 0.48, 0.49], "600 K": [0.47, 0.48, 0.48, 0.5], "900 K": [0.49, 0.49, 0.49, 0.51]}, "seebeck_mass_in_electron_masses": {"300 K": [0.97, 1.0, 1.2, 1.4], "600 K": [1.2, 1.3, 1.3, 1.4], "900 K": [1.4, 1.4, 1.4, 1.5]}, "highest_power_factor_over_relaxation_time_1e10_W_per_m_K2_s": {"300 K": 14, "600 K": 42, "900 K": 77}, "doping_at_that_power_factor_per_cm3": {"300 K": 3e+20, "600 K": 5e+20, "900 K": 8e+20}, "seebeck_coefficient_at_that_power_factor_microvolt_per_K": {"300 K": 90, "600 K": 122, "900 K": 129}, "with_a_coefficient_of_at_least_100_microvolt_per_K": {"highest_power_factor_over_relaxation_time_1e10_W_per_m_K2_s": {"300 K": 14}, "doping_at_that_power_factor_per_cm3": {"300 K": 2e+20}, "seebeck_coefficient_at_that_power_factor_microvolt_per_K": {"300 K": 100}}, "gap_of_these_bands_eV": 0.84}, "ground_state": {"method": "r²SCAN", "program": "dft", "energy_above_hull_meV_per_atom": 0, "magnetic_order": "none"}, "notes_on_the_results": {"notes": ["The undoped crystal's own electrons and holes change the coefficient by 10 μV/K or more up to 10¹⁸ per cm³ at 900 K, and the second set's often at heavier doping and lower temperature too. Those values hang on the gap, and on giving electrons and holes the same relaxation time. r²SCAN usually makes a gap too narrow. HSE06 gives these bands a gap of 1.27 eV.", "The bands have a gap of 0.84 eV, against a gap of 0.86 eV without spin–orbit coupling.", "Within 0.3 eV of their top, the valence bands have maxima at Γ (one valley), at Γ (one valley, 0.03 eV lower) and at Γ (one valley, 0.13 eV lower).", "The undoped values hang on the gap, and the coefficient above all on the assumption that electrons and holes have the same relaxation time. At 600 K they hold only for a perfect crystal, since a real one's defects can outnumber so few carriers. At 300 K the gap is too wide for the sums to give them.", "The highest power factor is sought among the dopings of 10¹⁷ to 10²¹ per cm³ that give the coefficient the carriers' own sign, and leave the Fermi level within 0.5 eV of the gap. At 300 K its coefficient is under 100 μV/K in size, so the carriers' own conduction of heat would leave a poor thermoelectric.", "The remaining notes are on the crystal's structure and ground state.", "At its size, the gap in r²SCAN is typically 20 to 40% too narrow, by our tests, and can be under half the real one."]}, "run_times": {"this_property": ["r²SCAN+SOC single point with band energies, 2 runs (4 atoms, 245 k-points): 12 s (bands at 35 k-points) and 15 s (bands at 54 k-points) on 4 vCPUs (AMD EPYC).", "r²SCAN+SOC single point with band energies, 2 runs (4 atoms, 245 k-points): 7 s (bands at 143 k-points) and 11 s (bands at 117 k-points) on 16 vCPUs (AMD EPYC).", "BoltzTraP2, band interpolation and Boltzmann transport (4 atoms, 12 bands, 317 irreducible k-points): 17 s on 4 vCPUs (Intel Xeon).", "BoltzTraP2, band interpolation and search for valleys (4 atoms, 12 bands, 317 irreducible k-points): 21 s on 4 vCPUs (Intel Xeon).", "Together these used 9.1 vCPU-minutes."]}}